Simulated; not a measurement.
{"formula": "Ag4Br2Cl5", "space_group": "P-1", "property": "Bader charges", "method": {"name": "r²SCAN+rVV10, with Bader's analysis of the density", "program": "our DFT code", "known_error": "In our tests on over 100 crystals, our DFT code's and VASP's mean charges of an element differed by 0.01 e in the median, and by about 0.3 e at most, in perchlorates, where our DFT code's match a calculation with all the electrons."}, "notes": ["Sites are numbered by element in the order of the structure's list, and are given only where an element's atoms differ by 0.05 e or more.", "A Bader charge is not an oxidation state: in a salt it's usually smaller, and in an alloy it also counts how the atoms share the space.", "Our own script averages the atoms' charges, and gives any maximum of the density on a bond between two like atoms of a non-metal or metalloid to those atoms.", "Electrons between the atoms, as in an electride, count as an atom's unless the density has a maximum there."], "caution": "The crystal's structure or ground state is in some doubt; see the notes after the results.", "values": {"mean_charges_e": {"Ag": 0.72, "Br": -0.24, "Cl": -0.48}, "charges_of_unlike_sites_e": {"Ag1": 0.68, "Ag2": 0.77}, "mean_basin_volumes_Å3": {"Ag": 18.8, "Br": 30.4, "Cl": 27.4}}, "structure": {"cell": {"a": 6.512, "b": 6.953, "c": 7.039, "alpha": 77.38, "beta": 70.16, "gamma": 69.54}, "sites": [["Ag", "2i", 0.2467, 0.6035, 0.2616], ["Ag", "2i", 0.3646, 0.0526, 0.7831], ["Br", "2i", 0.247, 0.9087, 0.4394], ["Cl", "1a", 0, 0, 0], ["Cl", "2i", 0.1848, 0.3908, 0.6453], ["Cl", "2i", 0.4367, 0.2784, 0.0697]], "relaxed_in": "r²SCAN+rVV10", "starting_structure": "a calculated one from the Alexandria database"}, "ground_state": {"method": "r²SCAN+rVV10", "program": "our DFT code", "energy_above_hull_meV_per_atom": 63, "magnetic_order": "none"}, "notes_on_the_results": {"notes": ["The basins leave out 2% of the cell, where the density is under 0.001 electrons per bohr³.", "The remaining notes are on the crystal's structure and ground state.", "By the formula's charges, there are holes on its Ag or its anions, which r²SCAN+rVV10 may spread too far. So the real crystal may have moments or a gap, as most other salts with such holes do in our calculations."]}, "run_times": {"this_property": ["Our DFT code, r²SCAN+rVV10 single point with Bader charges (11 atoms, 378 k-points): 13 s on 16 vCPUs (AMD EPYC)."]}}